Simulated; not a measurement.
{"formula": "BiBSe3O9", "space_group": "P2_1/c", "property": "Bader charges", "method": {"name": "r²SCAN, with Bader's analysis of the density", "program": "our DFT code", "known_error": "In our tests on over 100 crystals, our DFT code's and VASP's mean charges of an element differed by 0.01 e in the median, and by about 0.3 e at most, in perchlorates, where our DFT code's match a calculation with all the electrons."}, "notes": ["Sites are numbered by element in the order of the structure's list, and are given only where an element's atoms differ by 0.05 e or more.", "A Bader charge is not an oxidation state: in a salt it's usually smaller, and in an alloy it also counts how the atoms share the space.", "Our own script averages the atoms' charges, and gives any maximum of the density on a bond between two like atoms of a non-metal or metalloid to those atoms.", "The values leave out spin–orbit coupling.", "The remaining notes are on the crystal's structure and ground state.", "With spin–orbit coupling a gap in r²SCAN is usually too narrow, so it needn't be nearer the real one than the gap without."], "caution": "The crystal's structure or ground state is in some doubt; see the notes after the results.", "structure": {"cell": {"a": 7.53, "b": 7.54, "c": 15.366, "beta": 119.55}, "sites": [["Bi", "4e", 0.071, 0.0498, 0.268], ["B", "4e", 0.3526, 0.0322, 0.5608], ["Se", "4e", 0.0539, 0.2034, 0.9617], ["Se", "4e", 0.3639, 0.724, 0.4481], ["Se", "4e", 0.4068, 0.1339, 0.7502], ["O", "4e", 0.0466, 0.6806, 0.6665], ["O", "4e", 0.1135, 0.7479, 0.362], ["O", "4e", 0.2147, 0.0384, 0.0112], ["O", "4e", 0.2229, 0.1194, 0.465], ["O", "4e", 0.2656, 0.0461, 0.6265], ["O", "4e", 0.2759, 0.0308, 0.7981], ["O", "4e", 0.3096, 0.1593, 0.2285], ["O", "4e", 0.3753, 0.6612, 0.0475], ["O", "4e", 0.4372, 0.6108, 0.89]], "relaxed_in": "r²SCAN", "starting_structure": "a calculated one from the Open Quantum Materials Database"}, "values": {"mean_charges_e": {"Bi": 2.12, "B": 2.43, "Se": 2.13, "O": -1.22}, "charges_of_unlike_sites_e": {"Se1": 2.09, "Se2": 2.17, "Se3": 2.13, "O1": -1.16, "O2": -1.14, "O3": -1.1, "O4": -1.34, "O5": -1.31, "O6": -1.16, "O7": -1.14, "O8": -1.28, "O9": -1.3}, "mean_basin_volumes_Å3": {"Bi": 17.1, "B": 1.2, "Se": 14.5, "O": 14.2}}, "ground_state": {"method": "r²SCAN", "program": "our DFT code", "energy_above_hull_meV_per_atom": 0, "magnetic_order": "none"}, "notes_on_the_results": {"notes": ["The remaining notes are on the crystal's structure and ground state.", "The ground state's band edges weren't searched for again with spin–orbit coupling, so its gap with that may be too wide.", "Without spin–orbit coupling, a wide gap in r²SCAN of an oxide of Bi is typically within about 10% of the measured edge of absorption."]}, "run_times": {"this_property": ["Our DFT code, r²SCAN single point with Bader charges (56 atoms, 60 k-points): 86 s on 16 vCPUs (Intel Xeon)."]}}